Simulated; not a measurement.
{"series": "on several surfaces: BCl₃ dissociates at its bond to Cl", "what_changes": "the surface", "about": "These values are gathered from the members' own records, and the series may have further members that aren't given here. A pair of members is compared in the methods that have both. The methods disagree on it if two put it in opposite orders, each by more than any stated margin, and it's otherwise too close to tell if one is within that margin. Signs are counted likewise. A percentage is null where the mean size is within the margin. Agreement between methods doesn't show that they're right.", "quantities": [{"quantity": "the barrier from the lowest earlier minimum on the surface to the saddle, in eV"}, {"quantity": "the largest rise on the whole way from the reactants to the products, any desorption included, in eV"}, {"quantity": "the saddle's energy from the gas, in eV", "methods_and_checks": [{"for": ["bare Si(100), with buckled dimers (p(2×2))", "bare amorphous InGaZnO₄", "bare monoclinic HfO₂(-111)", "bare monoclinic ZrO₂(-111)", "bare wurtzite ZnO(10-10)", "bare β-Si₃N₄(0001)"], "about": "Plane-wave PAW DFT on slabs in VASP 6.6.1, with no zero-point terms. A learned potential proposed the structures, r²SCAN+rVV10 converged them, and any other method is a single point on those. This sort of step missed our check against measurements. Against 2 measured activation energies of water's and methanol's sticking on Si(001), with zero-point terms added, r²SCAN+rVV10 was off by 0.45 eV on average (123% of their mean size), and too low in each. On the same structures the error was 0.27 eV (74%) in HSE06-D3(BJ), 0.33 eV (92%) in rev-vdW-DF2, 0.15 eV (40%) in RPBE. An apparent activation energy of sticking is only a rough measure of the saddle's energy from the gas. No precursor was checked. These checks, and any counts of repeated searches, are from calculations in our DFT code, another code. On our DFT code's structures for 81 cases, VASP's barriers and energies differed from that code's by a mean 0.016 eV in r²SCAN+rVV10 (1.4% of their mean size), by 0.009 eV or less in HSE06-D3(BJ) and RPBE (under 1%), and by 0.031 eV in rev-vdW-DF2 (3%). In the 38 quickest of 64 cases that were repeated whole, r²SCAN+rVV10's values differed by a median 0.013 eV (1%). But three of those searches ended with another path or site, and had values up to fourfold, or 1.5 eV, apart. RPBE has no dispersion term, so can put a state that dispersion binds, as it does a large adsorbed molecule, far too high. The methods' agreement is therefore also counted without it."}, {"for": ["bare α-quartz SiO₂(0001), closed by siloxane bridges"], "about": "Plane-wave PAW DFT on slabs in VASP 6.6.1, with no zero-point terms. A learned potential proposed the structures, r²SCAN+rVV10 converged them, and any other method is a single point on those. This sort of step missed our check against measurements. Against 2 measured activation energies of water's and methanol's sticking on Si(001), with zero-point terms added, r²SCAN+rVV10 was off by 0.45 eV on average (123% of their mean size), and too low in each. On the same structures the error was 0.27 eV (74%) in HSE06-D3(BJ), 0.33 eV (92%) in rev-vdW-DF2, 0.15 eV (40%) in RPBE. An apparent activation energy of sticking is only a rough measure of the saddle's energy from the gas. No precursor was checked. These checks, and any counts of repeated searches, are from calculations in our DFT code, another code. On our DFT code's structures for 81 cases, VASP's barriers and energies differed from that code's by a mean 0.016 eV in r²SCAN+rVV10 (1.4% of their mean size), by 0.009 eV or less in HSE06-D3(BJ) and RPBE (under 1%), and by 0.031 eV in rev-vdW-DF2 (3%). In the 38 quickest of 64 cases that were repeated whole, r²SCAN+rVV10's values differed by a median 0.013 eV (1%). But three of those searches ended with another path or site, and had values up to fourfold, or 1.5 eV, apart. RPBE has no dispersion term, so can put a state that dispersion binds, as it does a large adsorbed molecule, far too high. The methods' agreement is therefore also counted without it. A value “on a cluster” is a hybrid's on the slab, corrected to the named method on a cluster that is cut from it, and so isn't independent of that hybrid's."}], "members": [{"member": "bare Si(100), with buckled dimers (p(2×2))", "note": "A path with no barrier was found."}, {"member": "bare amorphous InGaZnO₄", "note": "A path with no barrier was found."}, {"member": "bare monoclinic HfO₂(-111)", "r²SCAN+rVV10": -2.78, "HSE06-D3(BJ)": -2.88, "rev-vdW-DF2": -2.47, "RPBE": -1.26}, {"member": "bare monoclinic ZrO₂(-111)", "r²SCAN+rVV10": -2.67, "HSE06-D3(BJ)": -2.87, "rev-vdW-DF2": -2.37, "RPBE": -1.16}, {"member": "bare wurtzite ZnO(10-10)", "r²SCAN+rVV10": -2.59, "HSE06-D3(BJ)": -2.67, "rev-vdW-DF2": -2.28, "RPBE": -1.21}, {"member": "bare α-quartz SiO₂(0001), closed by siloxane bridges", "note": "Its own record lists a doubt.", "r²SCAN+rVV10": 3.16, "CCSD(T) on a cluster": 3.15, "HSE06-D3(BJ)": 3.07, "rev-vdW-DF2": 3.08, "RPBE": 4.27, "ωB97M-V on a cluster": 3.02}, {"member": "bare β-Si₃N₄(0001)", "note": "A path with no barrier was found."}], "agreement": {"margin": 0.03, "all methods but RPBE and CCSD(T) on a cluster and ωB97M-V on a cluster": {"on_each_member's_sign": {"agree": 4, "disagree": 0}, "on_each_pair's_order": {"agree": 5, "disagree": 0, "too_close_to_tell": 1}}, "all methods": {"on_each_member's_sign": {"agree": 4, "disagree": 0}, "on_each_pair's_order": {"agree": 4, "disagree": 1, "too_close_to_tell": 1}}, "HSE06-D3(BJ) against r²SCAN+rVV10": {"on_each_member's_sign": {"agree": 4, "disagree": 0}, "on_each_pair's_order": {"agree": 5, "disagree": 0, "too_close_to_tell": 1}, "mean_difference": -0.118, "mean_absolute_difference_as_percent_of_the_mean_size": 4.2, "mean_absolute_difference_in_changes_between_members_as_percent_of_their_mean_size": 2.1}, "rev-vdW-DF2 against r²SCAN+rVV10": {"on_each_member's_sign": {"agree": 4, "disagree": 0}, "on_each_pair's_order": {"agree": 6, "disagree": 0}, "mean_difference": 0.21, "mean_absolute_difference_as_percent_of_the_mean_size": 8.9, "mean_absolute_difference_in_changes_between_members_as_percent_of_their_mean_size": 6.6}, "RPBE against r²SCAN+rVV10": {"on_each_member's_sign": {"agree": 4, "disagree": 0}, "on_each_pair's_order": {"agree": 5, "disagree": 1}, "mean_difference": 1.38, "mean_absolute_difference_as_percent_of_the_mean_size": 49.3, "mean_absolute_difference_in_changes_between_members_as_percent_of_their_mean_size": 7.6}}}, {"quantity": "the reaction energy, in eV", "methods_and_checks": [{"for": ["bare Si(100), with buckled dimers (p(2×2))", "bare amorphous InGaZnO₄", "bare monoclinic HfO₂(-111)", "bare monoclinic ZrO₂(-111)", "bare wurtzite ZnO(10-10)", "bare β-Si₃N₄(0001)"], "about": "Plane-wave PAW DFT on slabs in VASP 6.6.1, with no zero-point terms. A learned potential proposed the structures, r²SCAN+rVV10 converged them, and any other method is a single point on those. This sort of step missed our check against measurements. Against 2 measured activation energies of water's and methanol's sticking on Si(001), with zero-point terms added, r²SCAN+rVV10 was off by 0.45 eV on average (123% of their mean size), and too low in each. On the same structures the error was 0.27 eV (74%) in HSE06-D3(BJ), 0.33 eV (92%) in rev-vdW-DF2, 0.15 eV (40%) in RPBE. An apparent activation energy of sticking is only a rough measure of the saddle's energy from the gas. No precursor was checked. These checks, and any counts of repeated searches, are from calculations in our DFT code, another code. On our DFT code's structures for 81 cases, VASP's barriers and energies differed from that code's by a mean 0.016 eV in r²SCAN+rVV10 (1.4% of their mean size), by 0.009 eV or less in HSE06-D3(BJ) and RPBE (under 1%), and by 0.031 eV in rev-vdW-DF2 (3%). In the 38 quickest of 64 cases that were repeated whole, r²SCAN+rVV10's values differed by a median 0.013 eV (1%). But three of those searches ended with another path or site, and had values up to fourfold, or 1.5 eV, apart. RPBE has no dispersion term, so can put a state that dispersion binds, as it does a large adsorbed molecule, far too high. The methods' agreement is therefore also counted without it."}, {"for": ["bare α-quartz SiO₂(0001), closed by siloxane bridges"], "about": "Plane-wave PAW DFT on slabs in VASP 6.6.1, with no zero-point terms. A learned potential proposed the structures, r²SCAN+rVV10 converged them, and any other method is a single point on those. This sort of step missed our check against measurements. Against 2 measured activation energies of water's and methanol's sticking on Si(001), with zero-point terms added, r²SCAN+rVV10 was off by 0.45 eV on average (123% of their mean size), and too low in each. On the same structures the error was 0.27 eV (74%) in HSE06-D3(BJ), 0.33 eV (92%) in rev-vdW-DF2, 0.15 eV (40%) in RPBE. An apparent activation energy of sticking is only a rough measure of the saddle's energy from the gas. No precursor was checked. These checks, and any counts of repeated searches, are from calculations in our DFT code, another code. On our DFT code's structures for 81 cases, VASP's barriers and energies differed from that code's by a mean 0.016 eV in r²SCAN+rVV10 (1.4% of their mean size), by 0.009 eV or less in HSE06-D3(BJ) and RPBE (under 1%), and by 0.031 eV in rev-vdW-DF2 (3%). In the 38 quickest of 64 cases that were repeated whole, r²SCAN+rVV10's values differed by a median 0.013 eV (1%). But three of those searches ended with another path or site, and had values up to fourfold, or 1.5 eV, apart. RPBE has no dispersion term, so can put a state that dispersion binds, as it does a large adsorbed molecule, far too high. The methods' agreement is therefore also counted without it. A value “on a cluster” is a hybrid's on the slab, corrected to the named method on a cluster that is cut from it, and so isn't independent of that hybrid's."}], "members": [{"member": "bare Si(100), with buckled dimers (p(2×2))", "r²SCAN+rVV10": -2.4, "HSE06-D3(BJ)": -2.45, "rev-vdW-DF2": -2.2, "RPBE": -1.57}, {"member": "bare amorphous InGaZnO₄", "note": "It lies at whichever site of one amorphous patch its own search chose, so a difference from another member can be that of their sites.", "r²SCAN+rVV10": -3.31, "HSE06-D3(BJ)": -3.39, "rev-vdW-DF2": -2.9, "RPBE": -2.13}, {"member": "bare monoclinic HfO₂(-111)", "note": "In RPBE another of its products lies lower.", "r²SCAN+rVV10": -2.95, "HSE06-D3(BJ)": -3.02, "rev-vdW-DF2": -2.59, "RPBE": -1.3}, {"member": "bare monoclinic ZrO₂(-111)", "r²SCAN+rVV10": -2.86, "HSE06-D3(BJ)": -2.99, "rev-vdW-DF2": -2.54, "RPBE": -1.28}, {"member": "bare wurtzite ZnO(10-10)", "r²SCAN+rVV10": -3.43, "HSE06-D3(BJ)": -3.53, "rev-vdW-DF2": -3.11, "RPBE": -2.26}, {"member": "bare α-quartz SiO₂(0001), closed by siloxane bridges", "note": "Its own record says why its value may be off, so it's left out here."}, {"member": "bare β-Si₃N₄(0001)", "r²SCAN+rVV10": -4.44, "HSE06-D3(BJ)": -4.61, "rev-vdW-DF2": -4.11, "RPBE": -2.82}], "agreement": {"margin": 0.03, "all methods but RPBE": {"on_each_member's_sign": {"agree": 6, "disagree": 0}, "on_each_pair's_order": {"agree": 14, "disagree": 0, "too_close_to_tell": 1}}, "all methods": {"on_each_member's_sign": {"agree": 6, "disagree": 0}, "on_each_pair's_order": {"agree": 12, "disagree": 2, "too_close_to_tell": 1}}, "HSE06-D3(BJ) against r²SCAN+rVV10": {"on_each_member's_sign": {"agree": 6, "disagree": 0}, "on_each_pair's_order": {"agree": 14, "disagree": 0, "too_close_to_tell": 1}, "mean_difference": -0.1, "mean_absolute_difference_as_percent_of_the_mean_size": 3.1, "mean_absolute_difference_in_changes_between_members_as_percent_of_their_mean_size": 6.5}, "rev-vdW-DF2 against r²SCAN+rVV10": {"on_each_member's_sign": {"agree": 6, "disagree": 0}, "on_each_pair's_order": {"agree": 15, "disagree": 0}, "mean_difference": 0.323, "mean_absolute_difference_as_percent_of_the_mean_size": 10.0, "mean_absolute_difference_in_changes_between_members_as_percent_of_their_mean_size": 9.6}, "RPBE against r²SCAN+rVV10": {"on_each_member's_sign": {"agree": 6, "disagree": 0}, "on_each_pair's_order": {"agree": 12, "disagree": 2, "too_close_to_tell": 1}, "mean_difference": 1.34, "mean_absolute_difference_as_percent_of_the_mean_size": 41.4, "mean_absolute_difference_in_changes_between_members_as_percent_of_their_mean_size": 47.7}}}, {"quantity": "the adsorption energy, in eV", "methods_and_checks": [{"for": ["bare monoclinic HfO₂(-111)", "bare monoclinic ZrO₂(-111)", "bare wurtzite ZnO(10-10)", "bare β-Si₃N₄(0001)"], "about": "Plane-wave PAW DFT on slabs in VASP 6.6.1, with no zero-point terms. A learned potential proposed the structures, r²SCAN+rVV10 converged them, and any other method is a single point on those. This sort of step missed our check against measurements. Against 2 measured activation energies of water's and methanol's sticking on Si(001), with zero-point terms added, r²SCAN+rVV10 was off by 0.45 eV on average (123% of their mean size), and too low in each. On the same structures the error was 0.27 eV (74%) in HSE06-D3(BJ), 0.33 eV (92%) in rev-vdW-DF2, 0.15 eV (40%) in RPBE. An apparent activation energy of sticking is only a rough measure of the saddle's energy from the gas. No precursor was checked. These checks, and any counts of repeated searches, are from calculations in our DFT code, another code. On our DFT code's structures for 81 cases, VASP's barriers and energies differed from that code's by a mean 0.016 eV in r²SCAN+rVV10 (1.4% of their mean size), by 0.009 eV or less in HSE06-D3(BJ) and RPBE (under 1%), and by 0.031 eV in rev-vdW-DF2 (3%). In the 38 quickest of 64 cases that were repeated whole, r²SCAN+rVV10's values differed by a median 0.013 eV (1%). But three of those searches ended with another path or site, and had values up to fourfold, or 1.5 eV, apart. RPBE has no dispersion term, so can put a state that dispersion binds, as it does a large adsorbed molecule, far too high. The methods' agreement is therefore also counted without it."}, {"for": ["bare α-quartz SiO₂(0001), closed by siloxane bridges"], "about": "Plane-wave PAW DFT on slabs in VASP 6.6.1, with no zero-point terms. A learned potential proposed the structures, r²SCAN+rVV10 converged them, and any other method is a single point on those. This sort of step missed our check against measurements. Against 2 measured activation energies of water's and methanol's sticking on Si(001), with zero-point terms added, r²SCAN+rVV10 was off by 0.45 eV on average (123% of their mean size), and too low in each. On the same structures the error was 0.27 eV (74%) in HSE06-D3(BJ), 0.33 eV (92%) in rev-vdW-DF2, 0.15 eV (40%) in RPBE. An apparent activation energy of sticking is only a rough measure of the saddle's energy from the gas. No precursor was checked. These checks, and any counts of repeated searches, are from calculations in our DFT code, another code. On our DFT code's structures for 81 cases, VASP's barriers and energies differed from that code's by a mean 0.016 eV in r²SCAN+rVV10 (1.4% of their mean size), by 0.009 eV or less in HSE06-D3(BJ) and RPBE (under 1%), and by 0.031 eV in rev-vdW-DF2 (3%). In the 38 quickest of 64 cases that were repeated whole, r²SCAN+rVV10's values differed by a median 0.013 eV (1%). But three of those searches ended with another path or site, and had values up to fourfold, or 1.5 eV, apart. RPBE has no dispersion term, so can put a state that dispersion binds, as it does a large adsorbed molecule, far too high. The methods' agreement is therefore also counted without it. A value “on a cluster” is a hybrid's on the slab, corrected to the named method on a cluster that is cut from it, and so isn't independent of that hybrid's."}], "members": [{"member": "bare monoclinic HfO₂(-111)", "r²SCAN+rVV10": -2.96, "HSE06-D3(BJ)": -3.1, "rev-vdW-DF2": -2.63, "RPBE": -1.36}, {"member": "bare monoclinic ZrO₂(-111)", "r²SCAN+rVV10": -2.85, "HSE06-D3(BJ)": -3.07, "rev-vdW-DF2": -2.57, "RPBE": -1.31}, {"member": "bare wurtzite ZnO(10-10)", "r²SCAN+rVV10": -2.62, "HSE06-D3(BJ)": -2.74, "rev-vdW-DF2": -2.31, "RPBE": -1.23}, {"member": "bare α-quartz SiO₂(0001), closed by siloxane bridges", "note": "Its own record lists a doubt.", "r²SCAN+rVV10": -0.34, "CCSD(T) on a cluster": -0.4, "HSE06-D3(BJ)": -0.42, "rev-vdW-DF2": -0.32, "RPBE": 0.19, "ωB97M-V on a cluster": -0.42}, {"member": "bare β-Si₃N₄(0001)", "r²SCAN+rVV10": -1.79, "HSE06-D3(BJ)": -2.03, "rev-vdW-DF2": -1.68, "RPBE": -0.46}], "agreement": {"margin": 0.03, "all methods but RPBE and CCSD(T) on a cluster and ωB97M-V on a cluster": {"on_each_member's_sign": {"agree": 5, "disagree": 0}, "on_each_pair's_order": {"agree": 9, "disagree": 0, "too_close_to_tell": 1}}, "all methods": {"on_each_member's_sign": {"agree": 4, "disagree": 1}, "on_each_pair's_order": {"agree": 9, "disagree": 0, "too_close_to_tell": 1}}, "HSE06-D3(BJ) against r²SCAN+rVV10": {"on_each_member's_sign": {"agree": 5, "disagree": 0}, "on_each_pair's_order": {"agree": 9, "disagree": 0, "too_close_to_tell": 1}, "mean_difference": -0.16, "mean_absolute_difference_as_percent_of_the_mean_size": 7.6, "mean_absolute_difference_in_changes_between_members_as_percent_of_their_mean_size": 6.7}, "rev-vdW-DF2 against r²SCAN+rVV10": {"on_each_member's_sign": {"agree": 5, "disagree": 0}, "on_each_pair's_order": {"agree": 10, "disagree": 0}, "mean_difference": 0.21, "mean_absolute_difference_as_percent_of_the_mean_size": 9.9, "mean_absolute_difference_in_changes_between_members_as_percent_of_their_mean_size": 13.0}, "RPBE against r²SCAN+rVV10": {"on_each_member's_sign": {"agree": 4, "disagree": 1}, "on_each_pair's_order": {"agree": 10, "disagree": 0}, "mean_difference": 1.28, "mean_absolute_difference_as_percent_of_the_mean_size": 60.5, "mean_absolute_difference_in_changes_between_members_as_percent_of_their_mean_size": 37.3}}}]}